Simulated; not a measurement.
{"formula": "Zr4AlSi", "space_group": "P4/mcc", "property": "Bader charges", "method": {"name": "r²SCAN, with Bader's analysis of the density", "program": "our DFT code", "known_error": "In our tests on over 100 crystals, our DFT code's and VASP's mean charges of an element differed by 0.01 e in the median, and by about 0.3 e at most, in perchlorates, where our DFT code's match a calculation with all the electrons."}, "notes": ["A Bader charge is not an oxidation state: in a salt it's usually smaller, and in an alloy it also counts how the atoms share the space.", "Our own script averages the atoms' charges, and gives any maximum of the density on a bond between two like atoms of a non-metal or metalloid to those atoms.", "Electrons between the atoms, as in an electride, count as an atom's unless the density has a maximum there."], "structure": {"cell": {"a": 6.705, "c": 5.389}, "sites": [["Zr", "8m", 0.1601, 0.3513, 0], ["Al", "2a", 0, 0, 0.25], ["Si", "2c", 0.5, 0.5, 0.25]], "relaxed_in": "r²SCAN", "starting_structure": "a calculated one from the Alexandria database"}, "values": {"mean_charges_e": {"Zr": 0.76, "Al": -1.32, "Si": -1.72}, "mean_basin_volumes_Å3": {"Zr": 19.1, "Al": 22.4, "Si": 22.3}}, "ground_state": {"method": "r²SCAN", "program": "our DFT code", "energy_above_hull_meV_per_atom": 24, "magnetic_order": "none"}, "run_times": {"this_property": ["Our DFT code, r²SCAN single point with Bader charges (12 atoms, 360 k-points): 44 s on 4 vCPUs (Intel Xeon)."]}}